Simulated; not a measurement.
{"formula": "Tb6Er2YSc3", "space_group": "C2/m", "property": "relaxed structure and formation energy", "method": {"name": "r²SCAN", "program": "our DFT code", "known_error": "On compounds of trivalent lanthanides with 4f in the core in our tests, it missed measured volumes by 1.5% and five formation enthalpies by 0.1 eV per atom on average. Its competing phases and elements may have used any of our builds. Put on one zero, their energies agreed within 0.13 meV per atom in nine of ten, but about one magnetic run in fifty ended in another state."}, "notes": ["A learned potential took the relaxation's first steps, and DFT finished it. No distortion of lower symmetry was looked for, except any that an order of spins or orbitals brings, so the crystal may be unstable against one.", "The hull is built from a list of measured and predicted phases of these elements, in the same method. Most of those were relaxed by a learned potential and then loosely by DFT, which in a few left the potential's cell as it was.", "The states at the Fermi level are averaged over about 0.1 eV.", "A label such as Tb1 counts that element's sites, in the structure's order.", "Our list of phases has no other structure of this formula, so none was compared.", "Tb and Er are calculated as trivalent, with their 4f electrons held in the core, so those moments and levels are left out. Their PAW files are pslibrary's, regenerated with an added f projector that was set by agreement with VASP."], "caution": "Some of these results are doubtful; see the notes after them.", "values": {"formation_energy_eV_per_atom": 0.076, "energy_above_hull_meV_per_atom": 77, "band_gap_eV": 0.0, "states_at_fermi_level_per_eV_per_atom": 1.39, "unenhanced_sommerfeld_coefficient_mJ_per_K2_per_mol_of_atoms": 3.27, "density_g_per_cm3": 6.89, "volume_Å3_per_atom": 30.36, "magnetic_order_without_4f_moments": "ferrimagnetic", "kind_of_order_is_decided_in_this_method": false, "net_moment_without_4f_moments_μB_per_formula_unit": 0.86, "dimensions_of_bonding": 3, "is_polar": false, "nearest_neighbours_Å": {"Tb–Sc": 3.41, "Er–Er": 3.51, "Er–Y": 3.51}, "neighbours": {"Tb1": "3 Sc (1 at 3.41 and 2 at 3.42 Å), 6 Tb (4 at 3.50 and 2 at 3.52 Å), 2 Er at 3.58 Å and 1 Y at 3.58 Å [cuboctahedron]", "Tb2": "3 Sc (1 at 3.41 and 2 at 3.42 Å), 6 Tb (4 at 3.50 and 2 at 3.52 Å), 2 Er at 3.57 Å and 1 Y at 3.58 Å [cuboctahedron]", "Er": "3 Er at 3.51 Å, 3 Y at 3.51 Å and 6 Tb (4 at 3.57 and 2 at 3.58 Å) [cuboctahedron]", "Y": "6 Er at 3.51 Å and 6 Tb at 3.58 Å [cuboctahedron]", "Sc1": "6 Tb (2 at 3.41 and 4 at 3.42 Å) and 6 Sc at 3.51 Å [cuboctahedron]", "Sc2": "6 Tb (2 at 3.41 and 4 at 3.42 Å) and 6 Sc at 3.51 Å [cuboctahedron]"}, "lowest_mixture_of_other_formulas": [{"formula": "Tb3Y", "space_group": "P-6m2", "share_of_atoms": 0.333, "formation_energy_eV_per_atom": -0.002, "structure_is_by_analogy": true}, {"formula": "Sc", "share_of_atoms": 0.25}, {"formula": "Tb", "share_of_atoms": 0.25}, {"formula": "Er", "share_of_atoms": 0.167}], "energy_above_that_mixture_meV_per_atom": 77}, "structure": {"cell": {"a": 6.079, "b": 10.52, "c": 11.572, "beta": 100.04}, "sites": [["Tb", "4i", 0.2485, 0, 0.7412], ["Tb", "8j", 0.2466, 0.3327, 0.7413], ["Er", "4g", 0, 0.3333, 0], ["Y", "2a", 0, 0, 0], ["Sc", "2d", 0, 0.5, 0.5], ["Sc", "4h", 0, 0.1667, 0.5]], "relaxed_in": "r²SCAN", "before_relaxation": {"source": "a calculated one from the Alexandria database", "space_group": "C2/m", "cell": {"a": 6.05, "b": 10.47, "c": 11.436, "beta": 100.13}, "sites": [["Tb", "4i", 0.2478, 0, 0.7413], ["Tb", "8j", 0.2467, 0.333, 0.7413], ["Er", "4g", 0, 0.3333, 0], ["Y", "2a", 0, 0, 0], ["Sc", "2d", 0, 0.5, 0.5], ["Sc", "4h", 0, 0.1666, 0.5]]}}, "notes_on_the_results": {"notes": ["The formation energy is relative to hcp Tb (with weak ferromagnetic 5d moments in r²SCAN; another order or stacking of that metal may lie slightly lower), hcp Er (with weak ferromagnetic 5d moments in r²SCAN; another order or stacking of that metal may lie slightly lower), hcp Y (ferromagnetic in r²SCAN, unlike the real metal; the moments lower that metal by about 40 meV per Y atom) and hcp Sc (ferromagnetic in r²SCAN, unlike the real metal; the moments lower that metal by about 40 meV per Sc atom).", "Formation energies here have false steps from one lanthanide to the next. The energy above the hull mostly cancels these steps. These calculations overstate the lanthanides' contraction.", "The magnetic order is undecided, since the lowest states are too close to rank with confidence. DFT often gives a metal weak moments, outside its 4f shells, that the real one lacks, so this one's may not be real.", "Its lanthanide's own metal may have a lower magnetic order or stacking than we have counted, which could raise the energy above the hull slightly."]}, "run_times": {"relaxation_and_ground_state": ["The learned potential PET-OMat, first guess at the structure, which DFT may not use (12 atoms): 11 s on 4 vCPUs (AMD EPYC).", "Our DFT code, r²SCAN single point, 2 runs (12 atoms, 32 k-points, spin-polarised): 1.7 to 3.6 min each on 4 vCPUs (Intel Xeon).", "Our DFT code, r²SCAN single point, 3 runs (12 atoms, spin-polarised): from 1.9 min to 3.4 min (both of those: 108 k-points, light settings) on 16 vCPUs (Intel Xeon), summing to 7.8 min.", "Our DFT code, r²SCAN relaxation, 4 runs: from 28 s (12 atoms, 147 k-points, 4 steps) to 7.3 min (12 atoms, 147 k-points, spin-polarised, 5 steps) on 16 vCPUs, summing to 9.8 min.", "Our DFT code, r²SCAN single point, 14 runs: from 20 s (12 atoms, 108 k-points, spin-polarised, light settings) to 4.4 min (24 atoms, 144 k-points, spin-polarised) on 16 vCPUs, summing to 23 min.", "Our DFT code, r²SCAN single point, 2 runs (12 atoms, light settings): 25 s (108 k-points) and 29 s (96 k-points) on 4 vCPUs (Intel Xeon).", "Our DFT code, r²SCAN single point with band energies (12 atoms, 288 k-points, bands at 203 k-points, spin-polarised): 3.6 min on 16 vCPUs (Intel Xeon).", "Our DFT code, r²SCAN single point with band energies (12 atoms, 288 k-points, bands at 203 k-points, spin-polarised): 3.1 min on 16 vCPUs (Intel Xeon).", "Together these used 13 vCPU-hours."]}}